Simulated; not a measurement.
{"property": "binding energies and charge levels of a defect pair", "host": "bixbyite In₂O₃", "formula": "In2O3", "space_group": "Ia-3", "defect": "W on a site of In next to a vacancy of In", "symbol": "W_In–v_In", "method": "The defects' values and the gaps are calculated by DFT, and not measured. The main ones are the hybrid HSE06's, with PBE0's and r²SCAN's beside them where those were obtained. The program is the DFT code (and for some runs version 0.2.0), a plane-wave PAW code, at 420 eV, with one mean-value k-point in each supercell. In every functional the cell is held at r²SCAN's lattice, and the host's sites and the distances between them are r²SCAN's. At each charge r²SCAN relaxed many starts in the small cell (sites, bonds made or broken, spins and random moves), and the best of those in the main cell. HSE06 then relaxed the best few at the charges that might be stable, with further starts where a carrier might settle on one atom. PBE0, whose gap is wider, relaxed HSE06's lowest states again. Charged cells have Kumagai and Oba's correction (Phys. Rev. B 89, 195205), by our own code, with the static permittivity. Band edges are the perfect crystal's in the same functional, a hybrid's from a coarse mesh plus r²SCAN's change to a fine one, and they aren't shifted to the measured gap. As a check of the size, r²SCAN's lowest structures were relaxed again in the large cell. There is no spin–orbit coupling, dispersion term or vibrational energy. Each run's spin is collinear and fixed. Open shells with no net spin were tried only on dangling bonds in a covalent crystal, or where some moments had turned over by themselves. Holes on separate anions were mostly tried only with parallel spins, so their net spin is undecided.", "known_error": "Against 60 measured levels of pairs, most of them in Si and none a deep one in an oxide, this method's HSE06 missed by 0.09 eV on average and by at most 0.42, so close levels or spins may be in the wrong order, and 14 of the 60 came out metastable or at or beyond a band's edge. Against 18 measured binding energies HSE06 missed by 0.21 eV on average and by at most 0.74, nearly always binding too strongly. Other functionals' values weren't checked against measurements. Levels in wide-gap oxides and nitrides are probably less sure, since they move with the share of exact exchange. The large cell moved about 95% of r²SCAN's levels and bindings by 0.09 eV or less, though it tends to move a layered host's further. Searching 61 defects again, with three times the random moves, found a lower state in HSE06 for 5 of them, by 0.2 to 0.5 eV, and at 7 of 183 stable charges.", "definitions": "The two parts are nearest neighbours of their kinds of site, and an interstitial lies beside its partner or on an atom beside it. A binding energy is the separate parts' energy less the pair's, so it's positive where they attract. At a fixed charge the parts share it in the cheapest way that their counted states allow, which may leave a hole (h⁺) or an electron (e⁻) to the crystal. At a given Fermi level each has its own stable charge, and electrons come and go at that level. A neutral defect is the lowest of its neutral state and its charged ones with their carriers given to the crystal, at the band's edge or self-trapped. Each charge has the lowest sites, shape and spin that were found for it, so a level may join states on unlike sites. Levels are thermodynamic. Stable charges, structures and unlabelled values are HSE06's. A level at or just beyond an edge is of a localised state, and may lie inside the real gap, above all where HSE06's is too narrow. Another functional's values are for the same charges, from its own valence band, and may lie outside its own gap. They're left out where no such state was obtained in it, or its lowest isn't counted. A state isn't counted if a carrier has over 30% of its weight spread on the far half of the atoms, so shallow, hydrogen-like levels are missing, and such a donor or acceptor shows as charged across the gap. Nor is one in which the host breaks down at an extreme charge, by joining its anions with more holes than the parts bring or by further atoms leaving their sites, though most that have a milder charge's shape do count, as do most pairs with v_O at +2. Such states weren't searched in full. A state's energy is its cell's less the perfect cell's, with its electrons exchanged at the valence band's top and no reservoir for its atoms. Its nearest atoms are in Å from its middle. An atom's moment is the spin in its share of the cell, which can be a neighbour's dangling bond's. A small v is a vacancy.", "notes_with_values_in_HSE06_unless_they_name_another_method": ["Some of these results are doubtful; see the notes after them."], "band_gap_eV": {"HSE06": 2.6, "PBE0": 3.3, "r2SCAN": 1.66}, "binding_energies": {"at_fixed_charge": [{"reaction": "W_In(+3) + v_In(0) → W_In–v_In(+3)", "binding_eV": {"HSE06": 1.29, "PBE0": 1.3, "r2SCAN": 1.32, "r2SCAN_in_the_large_cell": 1.3}}, {"reaction": "W_In(+3) + v_In(-3) → W_In–v_In(0)", "binding_eV": {"HSE06": 3.89, "PBE0": 3.89, "r2SCAN": 3.94, "r2SCAN_in_the_large_cell": 3.87}}], "by_fermi_level_in_HSE06": [{"fermi_level": "the host's own trapped hole's", "reaction": "W_In(+3) + v_In(+2) + 2 e⁻ → W_In–v_In(+3)", "binding_eV": {"HSE06": 0.13}}, {"fermi_level": "mid-gap", "reaction": "W_In(+3) + v_In(0) + 3 e⁻ → W_In–v_In(0)", "binding_eV": {"HSE06": 1.54}}, {"fermi_level": "the conduction band's bottom", "reaction": "W_In(+3) + v_In(-3) → W_In–v_In(0)", "binding_eV": {"HSE06": 3.89}}], "between_neutral_defects_in_HSE06": {"binding_eV": {"HSE06": 5.44}, "with_their_carriers_in_the_crystal": ["W_In(+3)"]}}, "stable_charges_in_HSE06": [3, 0], "charge_transition_levels": [{"transition": "(+3/0)", "above_valence_band_eV": {"HSE06": 1.22, "PBE0": 1.6, "r2SCAN": 0.43, "r2SCAN_in_the_large_cell": 0.45}, "below_conduction_band_in_HSE06_eV": 1.38}], "levels_of_metastable_charges_between": [{"transition": "(+3/+2)", "above_valence_band_eV": {"HSE06": 1.41, "r2SCAN": 0.58}, "below_conduction_band_in_HSE06_eV": 1.19}, {"transition": "(+2/+1)", "above_valence_band_eV": {"HSE06": 1.21, "r2SCAN": 0.31}, "below_conduction_band_in_HSE06_eV": 1.39}, {"transition": "(+1/0)", "above_valence_band_eV": {"HSE06": 1.04, "r2SCAN": 0.39}, "below_conduction_band_in_HSE06_eV": 1.57}], "parts_alone": {"W_In": {"stable_charges_in_HSE06": [3], "charge_transition_levels": [], "levels_at_or_just_beyond_an_edge_in_HSE06": [{"transition": "(+3/+2)", "above_valence_band_eV": {"HSE06": 2.62, "PBE0": 3.0, "r2SCAN": 1.94}, "below_conduction_band_in_HSE06_eV": -0.01, "below_conduction_band_in_PBE0_eV": 0.31}]}, "v_In": {"stable_charges_in_HSE06": [2, 1, 0, -3], "charge_transition_levels": [{"transition": "(+2/+1)", "above_valence_band_eV": {"HSE06": 0.56, "PBE0": 0.95, "r2SCAN": -0.13, "r2SCAN_in_the_large_cell": -0.11}, "below_conduction_band_in_HSE06_eV": 2.04}, {"transition": "(+1/0)", "above_valence_band_eV": {"HSE06": 0.83, "PBE0": 1.21, "r2SCAN": 0.29, "r2SCAN_in_the_large_cell": 0.33}, "below_conduction_band_in_HSE06_eV": 1.78}, {"transition": "(0/-3)", "above_valence_band_eV": {"HSE06": 2.08, "PBE0": 2.47, "r2SCAN": 1.3, "r2SCAN_in_the_large_cell": 1.3}, "below_conduction_band_in_HSE06_eV": 0.52}], "levels_of_metastable_charges_between": [{"transition": "(0/-1)", "above_valence_band_eV": {"HSE06": 2.13, "PBE0": 2.52, "r2SCAN": 1.32, "r2SCAN_in_the_large_cell": 1.31}, "below_conduction_band_in_HSE06_eV": 0.47}, {"transition": "(-1/-2)", "above_valence_band_eV": {"HSE06": 2.35, "PBE0": 2.73, "r2SCAN": 1.36, "r2SCAN_in_the_large_cell": 1.39}, "below_conduction_band_in_HSE06_eV": 0.25}, {"transition": "(-2/-3)", "above_valence_band_eV": {"HSE06": 1.77, "PBE0": 2.16, "r2SCAN": 1.23, "r2SCAN_in_the_large_cell": 1.21}, "below_conduction_band_in_HSE06_eV": 0.83}]}}, "states": [{"method": "HSE06", "charge": 3, "stable_for_fermi_levels_eV": [0.0, 1.22], "net_spin_μB": 1, "structure": "One W lies on a 6-fold site of In, with 6 O at 1.80 to 2.18 Å. A 6-fold site of In is empty, 3.29 Å from the W. Of the host's other atoms, these have drawn together: O–O from 2.96 to 1.30 Å. Of the host's other atoms, these have drawn apart: In–O from 2.23 to 3.14 Å and O–In from 2.23 to 3.19 Å. Its largest moments, in μB, are 0.49 on O and 0.47 on O.", "energy_eV": {"HSE06": 816.525}, "of_which_Kumagai_Oba_correction_eV": 0.699, "nearest_atoms": ["W -1.06 1.25 0.16", "O -0.14 0.52 -1.21", "O -2.31 -0.04 0.56", "O 2.82 -1.66 0.30", "O 2.83 -0.78 -0.66", "O -0.05 0.39 1.57", "O 0.06 2.73 0.76", "O -1.98 2.34 -1.18", "O -2.45 2.40 1.38", "O -0.14 -2.72 1.16", "O 0.15 -2.67 -1.88"], "next_state_found": {"method": "HSE06", "higher_by_eV": {"HSE06": 0.18}, "net_spin_μB": 1, "structure": "One W lies on a 6-fold site of In, with 6 O at 1.80 to 2.08 Å. A 6-fold site of In is empty, 3.28 Å from the W. Of the host's other atoms, these have drawn together: O–O from 2.96 to 1.30 Å. Of the host's other atoms, these have drawn apart: In–O from 2.23 to 3.18 Å and O–In from 2.23 to 3.10 Å. Its largest moments, in μB, are 0.50 on O and 0.46 on O."}}, {"method": "HSE06", "charge": 2, "stable_for_fermi_levels_eV": null, "net_spin_μB": 0, "structure": "One W lies on a 6-fold site of In, with 6 O at 1.80 to 2.18 Å. A 6-fold site of In is empty, 3.31 Å from the W. Of the host's other atoms, these have drawn together: O–O from 2.96 to 1.46 Å. Of the host's other atoms, these have drawn apart: In–O from 2.23 to 3.05 Å and O–In from 2.23 to 3.12 Å.", "energy_eV": {"HSE06": 817.939}, "of_which_Kumagai_Oba_correction_eV": 0.205}, {"method": "HSE06", "charge": 1, "stable_for_fermi_levels_eV": null, "net_spin_μB": 1, "structure": "One W lies on a 6-fold site of In, with 6 O at 1.78 to 2.16 Å. A 6-fold site of In is empty, 3.37 Å from the W. Its largest moments, in μB, are 0.89 on O.", "energy_eV": {"HSE06": 819.15}, "of_which_Kumagai_Oba_correction_eV": -0.019}, {"method": "HSE06", "charge": 0, "stable_for_fermi_levels_eV": [1.22, 2.6], "net_spin_μB": 0, "structure": "One W lies on a 6-fold site of In, with 6 O at 1.78 to 2.16 Å. A 6-fold site of In is empty, 3.38 Å from the W.", "energy_eV": {"HSE06": 820.186}, "of_which_Kumagai_Oba_correction_eV": 0, "nearest_atoms": ["W -1.13 0.03 -1.26", "O -0.71 -1.21 -0.05", "O -2.63 0.73 -0.40", "O -0.22 1.45 -0.33", "O -2.47 -0.82 -2.38", "O -0.46 1.11 -2.78", "O 0.09 -1.34 -2.40", "O 2.55 -1.16 -0.32", "O -0.33 1.13 2.84", "O 2.72 1.44 2.42", "O 2.29 -1.64 2.74"], "next_state_found": {"method": "HSE06", "higher_by_eV": {"HSE06": 0.22}, "net_spin_μB": 0, "structure": "One W lies on a 6-fold site of In, with 6 O at 1.80 to 2.12 Å. A 6-fold site of In is empty, 3.28 Å from the W."}}], "search": {"charges_tried": [-2, -1, 0, 1, 2, 3, 4], "r2SCAN_relaxations_in_the_small_cell": 420, "r2SCAN_relaxations_in_the_main_cell": 31, "HSE06_relaxations": 24}, "host_crystal": {"lattice": "relaxed in r²SCAN", "primitive_cell_Å": ["5.0785 5.0785 5.0785", "5.0785 -5.0785 -5.0785", "-5.0785 5.0785 -5.0785"], "atoms_Å": ["In 0.0000 0.0000 0.0000", "In 0.0000 5.0785 0.0000", "In 0.0000 0.0000 -5.0785", "In 5.0785 0.0000 0.0000", "In -2.1945 5.0785 -2.5393", "In 7.2731 0.0000 -2.5393", "In 2.1945 0.0000 -2.5393", "In 2.8840 5.0785 -2.5393", "In 2.5393 2.8840 0.0000", "In 2.5393 2.1945 -5.0785", "In 7.6178 2.1945 0.0000", "In -2.5393 2.8840 -5.0785", "In 0.0000 2.5393 -7.2731", "In 5.0785 2.5393 2.1945", "In 5.0785 2.5393 -2.8840", "In 0.0000 2.5393 -2.1945", "O 0.9685 1.4232 -3.7361", "O 4.1100 3.6553 -1.3424", "O -0.9685 3.6553 -3.7361", "O 6.0471 1.4232 -1.3424", "O 0.9685 8.7339 -1.3424", "O 4.1100 -3.6553 -3.7361", "O -0.9685 6.5017 -1.3424", "O 6.0471 -1.4232 -3.7361", "O 1.3424 6.0471 -3.6553", "O 3.7361 -0.9685 -1.4232", "O 1.3424 4.1100 -1.4232", "O 3.7361 0.9685 -3.6553", "O 3.7361 6.0471 3.6553", "O 1.3424 -0.9685 -8.7339", "O 3.7361 4.1100 1.4232", "O 1.3424 0.9685 -6.5017", "O 1.4232 6.4210 0.9685", "O 3.6553 -1.3424 -6.0471", "O 3.6553 6.4210 -0.9685", "O 1.4232 -1.3424 -4.1100", "O 3.6553 3.7361 -4.1100", "O 1.4232 1.3424 -0.9685", "O 1.4232 3.7361 -6.0471", "O 3.6553 1.3424 0.9685"], "static_permittivity_in_r2SCAN_xx_yy_zz": [10.5, 10.5, 10.5], "supercells": {"small": {"atoms": 80, "nearest_image_Å": 10.2}, "main": {"atoms": 160, "nearest_image_Å": 14.4, "matrix": [[-1, 1, 0], [-1, -1, -2], [-1, -2, -1]], "k_point": [-0.02, 0.52, -0.25]}, "large": {"atoms": 320, "nearest_image_Å": 17.6}}}, "notes_on_the_results": {"notes_with_values_in_HSE06_unless_they_name_another_method": ["W_In–v_In(+3) has more bonds between the host's anions than at 0, so its further holes may be held by the rearranged host as much as by the defect.", "W_In–v_In(+4) has a state in which atoms of the host have joined or left their sites to take the further holes, which isn't counted. It would lie under the less positive charges for a Fermi level below 0.44 eV.", "v_In(+2) is metastable: in r²SCAN the same atoms are 0.21 eV lower as another defect, which isn't counted and wasn't itself searched. There: One O lies 0.93 Å from a 6-fold site of In, with 2 O at 1.32 to 1.39 Å. A 4-fold site of O is empty, 2.07 Å from the O. Of the host's other atoms, these have drawn apart: In–O from 2.21 to 2.97 Å. Its largest moments, in μB, are 0.36 on O, 0.30 on O and 0.17 on O.", "v_In(+2) has another spin within 0.1 eV, so its spin is undecided.", "v_In(+2) has more bonds between the host's anions than at -3, so its further holes may be held by the rearranged host as much as by the defect.", "v_In(+1) has more bonds between the host's anions than at -3, so its further holes may be held by the rearranged host as much as by the defect.", "v_In(+1) has a state in which atoms of the host have joined or left their sites to take the further holes, which isn't counted. It would lie under the less positive charges for a Fermi level below 1.14 eV. The state that is given lies 0.32 eV above it.", "v_In(+2) has a state in which atoms of the host have joined or left their sites to take the further holes, which isn't counted. It would lie under the less positive charges for a Fermi level below 0.83 eV. The state that is given lies 0.27 eV above it.", "In HSE06 the host traps a hole by itself, 0.11 eV from the band's edge, so a further one that a defect holds no more than 0.05 eV deeper isn't counted."]}, "run_times": ["search of many r²SCAN relaxations, four at a time, in the small cell, 12 runs (79 to 80 atoms): 947 to 3,210 s each on 16 vCPUs (AMD EPYC).", "r²SCAN relaxation, in the main cell, 32 runs: 64 to 406 s each on 8 vCPUs (AMD EPYC, Intel Xeon).", "HSE06 band edges, in the primitive cell (40 atoms): 15 s on 32 vCPUs (AMD EPYC).", "r²SCAN band edges, in the primitive cell, 2 runs (40 atoms): 7 to 12 s each on 32 vCPUs (AMD EPYC).", "HSE06 relaxation, in the main cell, 25 runs: 6 to 26 s each on one H100.", "r²SCAN relaxation, in the large cell: 54 s on 32 vCPUs (AMD EPYC).", "r²SCAN relaxation, in the large cell, 2 runs: 7 to 14 s each on one H100.", "PBE0 relaxation, in the main cell, 3 runs: 7 to 9 s each on one H100.", "PBE0 band edges, in the primitive cell (40 atoms): 12 s on 32 vCPUs (AMD EPYC)."]}